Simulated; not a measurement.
{"material": "amorphous SiO₂/largely crystalline HfO₂ with an oxide layer of 75% Mg and 25% Pr", "family": "dipole layers between amorphous silica and largely crystalline hafnia", "design": {"dopant": "Mg", "codopant": "Pr", "share": 25}, "added_cations_1e14_per_cm2": {"Mg": 5.44, "Pr": 1.81}, "method": "Learned potentials made this structure. NEP89 quenched the two films, and PET-MAD relaxed them, and then, with every mass set to 25 u, melted the middle of the stack at 5000 K, held it at 3200 K for 4.5 ps, cooled it to 1400 K in 9 ps and then to 100 K, and relaxed it. r²SCAN in our DFT code at 500 eV (PAW, Γ point, dipole correction) then relaxed it for up to 12 steps, towards 0.12 eV/Å. Atoms tagged 0 stayed where the potentials put them, and those tagged 2 moved as one body. The undoped stacks' and crystalline oxides' values were calculated beforehand in our DFT code, with the same PAW files. A threshold shift is the vacuum step of a blank, which is the same stack with a layer of HfO₂, less this stack's. The learned potential is poor for open 4f shells, so it melted La in place of Pr, and only the DFT relaxation tells the two apart. There Pr is trivalent, with its 4f electrons held in the core, so their levels are left out of the gap.", "check_against_measurements": "This method missed its check: for six elements, differences between mean shifts were 0.32 V off, where 0.25 was allowed and predicting no change gives 0.44. That supports a large change's direction, and not its size. The other quantities are unchecked. No measured shift was compared for Pr.", "limits": "There is no silicon channel, gate metal or fixed charge, and the layer was put at the interface by hand. The potentials have no explicit long-range electrostatics. PET-MAD's energies favour large dipoles more than r²SCAN's do, so it probably exaggerates differences between layers. The slab's free faces can set its gap. The melt's height is fixed by an assumed volume for each oxide, which the added thickness mostly repeats.", "note": "This is one small glass. Its step scatters from glass to glass by 0.6 to 1.2 V, depending on the layer, so only the mean of many is a prediction. A state's shares are as our DFT code divides it among the atoms, and another division would give other shares.", "caution": "Some of these results are doubtful; see the notes after them.", "zero_of_the_shifts": "The blank only adds HfO₂ to HfO₂, which should shift nothing, yet its vacuum step lies 0.26 ± 0.05 V from that of the stack with no layer, for an unknown cause. So the zero of these shifts is unsure by about that much, and those from the blank were mostly more negative than the measured ones.", "threshold_shift_of_all_cells_V": {"mean": -0.412, "standard_error": 0.072, "cells": 128, "mean_from_the_stack_with_no_layer": -0.147}, "r2SCAN": {"vacuum_step_hafnia_less_silica_eV": -1.888, "slab_gap_eV": 3.522, "highest_filled_state_shares": {"Si": 0.01, "O": 0.94, "Hf": 0.0, "Mg": 0.02, "Pr": 0.02}, "lowest_empty_state_shares": {"Si": 0.0, "O": 0.47, "Hf": 0.53, "Mg": 0.0, "Pr": 0.0}, "threshold_shift_V": 0.348, "largest_force_left_eV_per_angstrom": 0.081, "dopants": {"Mg": {"effective_coordination_number": 4.2, "oxygen_bond_angstrom": 2.028, "share_of_its_oxygens_on_Si": 0.57, "share_of_its_oxygens_on_Hf": 0.57}, "Pr": {"effective_coordination_number": 5.34, "oxygen_bond_angstrom": 2.442, "share_of_its_oxygens_on_Si": 0.83, "share_of_its_oxygens_on_Hf": 0.17}}, "Si_O_Si_bridges": 39, "oxygens_on_one_Si": 18, "O_O_bonds": 0}, "structure_from_the_learned_potentials": {"cell_angstrom": [10.5, 10.5, 29.0], "elements": "Si O Si O O O O Si Si Si O Si Si O O O O O Si O O O Si Si O O Si O O Si Si O Si O O O O O Si O O Si O O O O O Si Si O O O O Si Si O O O O O O Si Si O O O O Si O Si O O O Hf Hf O Hf Hf O Hf Hf O O O O O O O O O Hf Hf Hf O O O O O O O Hf Hf Hf Hf O O O O Hf O O O Hf O O Hf O O O O O Hf O O O O O Hf O O O O Hf O Hf Hf Hf Hf O O O O O Hf Mg O O Pr O Mg O O O Mg O O O Mg Mg Pr Mg", "tags": "11111001000011011001110101010110000100111000010100101100000111001011101122211121121121111122211112121112121211111212221211212212111211111211122111111111111111111", "positions_angstrom": [[7.297, 6.935, 9.986], [3.061, 9.337, 13.179], [0.92, 3.839, 10.506], [5.022, 10.185, 11.302], [7.27, 0.232, 10.046], [4.228, 0.771, 6.168], [3.615, 0.023, 8.523], [10.302, 6.534, 10.341], [8.544, 1.323, 6.284], [1.654, 8.799, 6.788], [7.317, 7.693, 6.265], [6.32, 3.353, 6.32], [6.667, 4.432, 11.69], [6.996, 3.548, 10.325], [10.498, 6.438, 8.709], [6.695, 6.001, 11.185], [8.816, 7.208, 10.434], [3.289, 8.769, 6.619], [4.272, 9.977, 7.138], [6.332, 8.255, 9.96], [1.725, 3.574, 14.133], [0.824, 8.5, 14.167], [1.027, 1.058, 5.999], [5.767, 3.115, 9.351], [3.034, 5.487, 8.185], [5.004, 1.962, 10.177], [7.544, 6.204, 6.908], [0.834, 7.196, 11.336], [8.376, 9.32, 8.148], [6.505, 9.582, 10.899], [4.965, 1.318, 11.66], [3.107, 3.1, 7.294], [0.102, 6.146, 7.129], [7.594, 2.522, 5.735], [7.888, 10.376, 5.868], [0.496, 2.507, 11.36], [9.104, 5.886, 6.601], [1.35, 9.315, 8.33], [1.554, 4.68, 15.323], [9.801, 0.364, 10.082], [10.274, 4.923, 10.78], [2.081, 4.222, 7.829], [1.308, 1.248, 7.605], [0.946, 4.78, 6.822], [2.177, 1.953, 5.221], [3.698, 1.847, 12.527], [8.712, 1.345, 7.928], [5.555, 7.928, 15.723], [7.343, 9.203, 6.868], [6.665, 4.953, 6.328], [6.207, 1.457, 12.739], [1.139, 9.95, 5.741], [7.08, 8.947, 12.233], [3.567, 5.373, 9.75], [8.544, 0.18, 9.052], [5.803, 9.532, 7.26], [6.145, 2.661, 7.798], [0.892, 7.412, 6.48], [7.179, 6.339, 8.487], [7.813, 3.965, 12.731], [1.159, 3.51, 8.962], [0.496, 0.884, 11.055], [2.012, 0.276, 8.716], [4.918, 3.121, 5.483], [2.476, 4.458, 10.809], [10.025, 1.533, 5.639], [1.87, 0.699, 10.234], [1.554, 9.82, 13.57], [4.821, 4.41, 9.459], [3.613, 2.255, 5.994], [3.868, 6.743, 10.433], [0.582, 0.038, 12.421], [2.064, 9.772, 21.93], [9.07, 8.1, 23.06], [0.331, 5.664, 21.452], [0.271, 6.515, 19.603], [9.1, 2.78, 20.83], [9.004, 10.47, 16.193], [9.08, 4.674, 21.957], [3.653, 6.298, 17.198], [5.782, 7.962, 19.311], [7.321, 6.855, 23.188], [8.368, 0.612, 14.352], [7.355, 1.245, 20.654], [5.569, 1.708, 22.634], [7.734, 4.075, 17.248], [9.286, 2.142, 18.863], [7.39, 1.266, 16.94], [2.428, 9.825, 18.646], [5.643, 2.092, 18.902], [3.812, 0.373, 22.467], [7.313, 0.372, 22.479], [5.568, 8.109, 23.054], [0.329, 9.433, 16.884], [3.82, 3.833, 20.361], [2.008, 1.904, 18.824], [1.79, 0.548, 14.627], [3.823, 9.295, 23.77], [8.844, 10.011, 18.208], [9.071, 1.704, 22.65], [0.02, 7.703, 16.013], [0.489, 0.408, 18.599], [3.765, 0.859, 18.56], [3.831, 5.667, 21.45], [7.267, 6.446, 19.462], [2.07, 1.708, 22.632], [5.93, 3.189, 15.042], [2.06, 7.202, 21.253], [5.919, 3.073, 17.071], [3.859, 1.263, 20.63], [10.452, 1.351, 16.684], [3.266, 5.927, 13.262], [2.05, 2.749, 20.806], [5.581, 4.681, 21.947], [5.198, 4.903, 17.431], [0.31, 0.37, 22.477], [5.562, 7.201, 21.248], [3.821, 6.853, 23.191], [9.138, 7.005, 17.452], [0.316, 9.29, 23.779], [5.935, 9.351, 15.065], [7.131, 0.419, 18.83], [7.31, 9.293, 23.779], [9.215, 2.96, 15.069], [2.08, 4.678, 21.949], [0.321, 6.85, 23.197], [3.962, 7.888, 16.083], [7.336, 5.665, 21.45], [0.346, 3.765, 20.431], [6.14, 7.537, 17.262], [3.825, 6.92, 19.253], [5.57, 9.773, 21.918], [7.532, 2.482, 13.998], [0.215, 9.096, 19.644], [9.512, 3.171, 17.067], [9.1, 7.916, 19.271], [5.567, 2.827, 20.887], [2.067, 8.104, 23.059], [0.75, 6.03, 14.878], [8.821, 8.643, 15.337], [0.355, 1.154, 20.632], [9.074, 7.197, 21.252], [9.064, 9.768, 21.933], [1.798, 7.882, 19.277], [7.627, 9.345, 13.94], [5.311, 9.902, 18.669], [5.234, 4.34, 12.475], [4.182, 0.636, 14.592], [5.851, 6.707, 14.699], [1.446, 6.836, 13.145], [1.759, 7.027, 17.445], [3.105, 4.977, 15.809], [7.328, 3.77, 20.443], [4.866, 5.037, 14.394], [4.276, 1.624, 16.762], [0.718, 4.075, 16.598], [7.375, 9.012, 19.815], [0.58, 2.09, 14.758], [3.195, 3.888, 12.596], [4.589, 7.559, 12.359], [7.355, 5.943, 17.521]]}, "structure_after_r2SCAN": {"cell_angstrom": [10.5, 10.5, 29.0], "elements": "Si O Si O O O O Si Si Si O Si Si O O O O O Si O O O Si Si O O Si O O Si Si O Si O O O O O Si O O Si O O O O O Si Si O O O O Si Si O O O O O O Si Si O O O O Si O Si O O O Hf Hf O Hf Hf O Hf Hf O O O O O O O O O Hf Hf Hf O O O O O O O Hf Hf Hf Hf O O O O Hf O O O Hf O O Hf O O O O O Hf O O O O O Hf O O O O Hf O Hf Hf Hf Hf O O O O O Hf Mg O O Pr O Mg O O O Mg O O O Mg Mg Pr Mg", "tags": "11111001000011011001110101010110000100111000010100101100000111001011101122211121121121111122211112121112121211111212221211212212111211111211122111111111111111111", "positions_angstrom": [[7.289, 6.986, 9.96], [3.118, 9.441, 13.142], [0.915, 3.892, 10.495], [4.985, 10.238, 11.225], [7.265, 0.276, 10.034], [4.228, 0.771, 6.168], [3.615, 0.023, 8.523], [10.294, 6.586, 10.327], [8.544, 1.323, 6.284], [1.654, 8.799, 6.788], [7.317, 7.693, 6.265], [6.32, 3.353, 6.32], [6.651, 4.499, 11.63], [6.998, 3.599, 10.284], [10.498, 6.438, 8.709], [6.664, 6.072, 11.159], [8.806, 7.257, 10.415], [3.289, 8.769, 6.619], [4.272, 9.977, 7.138], [6.32, 8.304, 9.905], [1.75, 3.69, 14.063], [0.882, 8.612, 14.134], [1.027, 1.058, 5.999], [5.761, 3.16, 9.325], [3.034, 5.487, 8.185], [4.988, 2.01, 10.142], [7.544, 6.204, 6.908], [0.821, 7.297, 11.291], [8.376, 9.32, 8.148], [6.466, 9.63, 10.842], [4.928, 1.363, 11.613], [3.107, 3.1, 7.294], [0.102, 6.146, 7.129], [7.594, 2.522, 5.735], [7.888, 10.376, 5.868], [0.486, 2.553, 11.339], [9.104, 5.886, 6.601], [1.35, 9.315, 8.33], [1.572, 4.805, 15.242], [9.791, 0.374, 10.099], [10.287, 4.983, 10.8], [2.081, 4.222, 7.829], [1.308, 1.248, 7.605], [0.946, 4.78, 6.822], [2.177, 1.953, 5.221], [3.672, 1.912, 12.479], [8.712, 1.345, 7.928], [5.552, 8.103, 15.622], [7.343, 9.203, 6.868], [6.665, 4.953, 6.328], [6.164, 1.494, 12.711], [1.139, 9.95, 5.741], [6.982, 8.977, 12.197], [3.572, 5.422, 9.733], [8.544, 0.18, 9.052], [5.803, 9.532, 7.26], [6.145, 2.661, 7.798], [0.892, 7.412, 6.48], [7.179, 6.339, 8.487], [7.815, 4.046, 12.658], [1.148, 3.525, 8.961], [0.496, 0.931, 11.037], [2.012, 0.276, 8.716], [4.918, 3.121, 5.483], [2.471, 4.514, 10.782], [10.025, 1.533, 5.639], [1.868, 0.724, 10.226], [1.62, 9.928, 13.544], [4.832, 4.463, 9.451], [3.613, 2.255, 5.994], [3.858, 6.811, 10.374], [0.606, 0.126, 12.426], [2.069, 10.116, 21.804], [9.075, 8.445, 22.934], [0.336, 6.008, 21.326], [0.279, 6.83, 19.483], [9.108, 3.107, 20.701], [9.02, 10.601, 16.102], [9.084, 5.019, 21.831], [3.629, 6.453, 17.119], [5.777, 8.242, 19.163], [7.325, 7.2, 23.062], [8.386, 0.726, 14.26], [7.364, 1.564, 20.528], [5.573, 2.053, 22.508], [7.746, 4.303, 17.08], [9.29, 2.417, 18.741], [7.405, 1.48, 16.823], [2.432, 10.112, 18.509], [5.654, 2.369, 18.791], [3.816, 0.717, 22.341], [7.317, 0.717, 22.353], [5.572, 8.453, 22.928], [0.316, 9.572, 16.818], [3.823, 4.167, 20.232], [2.015, 2.195, 18.715], [1.852, 0.654, 14.6], [3.827, 9.639, 23.644], [8.863, 10.27, 18.139], [9.075, 2.049, 22.524], [0.045, 7.843, 15.929], [0.501, 0.682, 18.502], [3.768, 1.147, 18.454], [3.836, 6.012, 21.324], [7.27, 6.741, 19.349], [2.074, 2.053, 22.506], [5.924, 3.33, 14.936], [2.064, 7.546, 21.127], [5.936, 3.309, 16.949], [3.865, 1.596, 20.512], [10.454, 1.508, 16.571], [3.278, 6.036, 13.21], [2.055, 3.08, 20.675], [5.586, 5.025, 21.821], [5.231, 5.136, 17.334], [0.314, 0.715, 22.351], [5.566, 7.545, 21.122], [3.825, 7.198, 23.065], [9.142, 7.222, 17.381], [0.321, 9.635, 23.653], [5.915, 9.538, 14.976], [7.134, 0.69, 18.729], [7.315, 9.638, 23.653], [9.231, 3.086, 14.922], [2.084, 5.023, 21.823], [0.326, 7.194, 23.071], [3.968, 8.032, 16.013], [7.34, 6.009, 21.324], [0.352, 4.095, 20.314], [6.197, 7.793, 17.14], [3.83, 7.167, 19.158], [5.574, 10.118, 21.792], [7.516, 2.582, 13.914], [0.239, 9.393, 19.557], [9.496, 3.347, 16.901], [9.109, 8.228, 19.138], [5.573, 3.164, 20.763], [2.071, 8.448, 22.933], [0.752, 6.142, 14.801], [8.836, 8.78, 15.248], [0.352, 1.481, 20.509], [9.078, 7.542, 21.126], [9.069, 10.112, 21.807], [1.807, 8.173, 19.133], [7.631, 9.461, 13.852], [5.294, 10.177, 18.568], [5.228, 4.382, 12.414], [4.227, 0.792, 14.533], [5.84, 6.896, 14.581], [1.461, 6.93, 13.074], [1.757, 7.221, 17.346], [3.108, 5.111, 15.753], [7.334, 4.097, 20.323], [4.864, 5.202, 14.292], [4.287, 1.859, 16.655], [0.729, 4.209, 16.513], [7.357, 9.302, 19.694], [0.61, 2.187, 14.632], [3.208, 3.964, 12.55], [4.59, 7.695, 12.275], [7.378, 6.17, 17.426]]}, "notes_on_the_results": {"known_limit": "Where our DFT code holds a lanthanide's 4f shell in the core, it uses pslibrary's PAW files with an added f projector. That projector was set by agreement with VASP, so a repeat in VASP isn't wholly independent. "}, "run_times": ["melt and quench of 2 cells with the learned potential PET-MAD, 64 runs (161 atoms): 2,188 to 4,863 s each on 4 vCPUs (AMD EPYC, Intel Xeon).", "r²SCAN relaxation in our DFT code, 128 runs (161 atoms): 121 to 919 s each on 16 vCPUs (AMD EPYC, Intel Xeon).", "HSE06 single point in our DFT code, 4 runs (161 atoms): 596 to 662 s each on 16 vCPUs (AMD EPYC)."]}